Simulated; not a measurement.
{"formula": "Mg4Ag3Zn2", "space_group": "C2/m", "property": "orbital make-up of the electronic states", "method": {"name": "r²SCAN, with Löwdin's projections of the states", "program": "our DFT code", "known_error": "In our tests on 61 crystals, our DFT code and VASP agreed within 0.05 eV on a centre and 1 point on a share nine times in ten, but another choice of orbitals often changes a share by 10 to 60% of itself, and typically moves a centre by 0.1 eV, or by 0.3 for an early metal's d and 0.7 for a metal's p."}, "notes": ["Our DFT code projects the states on free atoms' orbitals, made orthogonal by Löwdin's method, and our own script averages over energy, so counts and shares are approximate.", "A shell's centre is the mean energy of the middle 80% of its filled states, over all its element's atoms, and its marks are the means around their 10% and 90% points. Its count includes its share of the bonds, so a formally empty shell has one too.", "In our tests against measurement (in arXiv:1505.05245 and arXiv:2007.11150), r²SCAN put the d states of Zn and Cd 1.6 to 3.2 eV too high.", "Energies are from the Fermi level, and states are counted down to −12 eV, or −17 for Zn 3d. A shell may have gaps between its marks, so its centre is a mean and needn't be a level. Weight in a distant band can pull a mark far out, and the centre too.", "Densities of states are of both spins, and are converged to about 5%, except beside narrow peaks and in dips. Those at the Fermi level are averaged over about 0.1 eV, so beside a steep edge they take in its tail."], "caution": "Some of these results are doubtful; see the notes after them.", "structure": {"cell": {"a": 8.064, "b": 4.616, "c": 8.517, "beta": 90.65}, "sites": [["Mg", "4i", 0.001, 0, 0.3277], ["Mg", "4i", 0.3337, 0, 0.1118], ["Ag", "2a", 0, 0, 0], ["Ag", "4i", 0.3335, 0, 0.4522], ["Zn", "4i", 0.3321, 0, 0.7725]], "relaxed_in": "r²SCAN", "starting_structure": "a calculated one from the Alexandria database"}, "values": {"filled_shells": {"Ag 4d": {"electrons_per_atom": 9.9, "centre_eV": -5.38, "lower_mark_eV": -6.1, "upper_mark_eV": -4.3}, "Zn 3d": {"electrons_per_atom": 10.0, "centre_eV": -7.72, "lower_mark_eV": -7.8, "upper_mark_eV": -7.6}}, "states_at_the_fermi_level_per_eV_per_atom": 0.26, "mean_states_per_eV_per_atom_in_ranges_from_the_fermi_level": {"−1.5 to 0 eV": 0.29, "−0.3 to 0 eV": 0.25, "0 to 0.3 eV": 0.27, "0 to 1.5 eV": 0.26}, "shares_at_the_fermi_level_percent": {"Ag 4d": 3, "the rest": 97}, "states_at_the_fermi_level_per_eV_per_atom_of_its_element": {"Ag 4d": 0.024, "Zn 3d": 0.003}}, "ground_state": {"method": "r²SCAN", "program": "our DFT code", "energy_above_hull_meV_per_atom": 77, "magnetic_order": "none"}, "notes_on_the_results": {"notes": ["Within 1.5 eV of the Fermi level the density of states, per eV and atom and averaged over about 0.1 eV, is highest (0.34) at −1.45 eV. Within 1.5 eV of the Fermi level it is lowest (0.22) at +0.95 eV.", "The rest of the states lies in shells that aren't named, such as most elements' outer s, or in no orbital, as between the atoms. At the Fermi level it is so large that the named shells are a poor description. Most metals' empty p shells aren't projected on, so their neighbours' counts and shares take in part of that weight."]}, "run_times": {"this_property": ["Our DFT code, r²SCAN single point with density of states (9 atoms, 324 k-points, 2,048-point k-mesh for the density of states): 46 s on 16 vCPUs (Intel Xeon)."]}}